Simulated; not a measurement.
{"formula": "MgGaSn2", "space_group": "P4/mmm", "property": "Mössbauer parameters", "of": {"nucleus": "119Sn"}, "method": {"name": "r²SCAN", "program": "dft", "known_error": "In our tests its isomer shifts missed 27 measured ones by 0.12 mm/s on average, and its splittings were typically a quarter off, and too large for tin(II)."}, "notes": ["The parameters are for atoms at rest. Velocities are for the γ ray of 23.87 keV. The splitting has the sign of eQVzz, for the excited level's tabulated quadrupole moment Q of −132 mb (Stone, IAEA, INDC(NDS)-0833, 2021).", "The isomer shift is against CaSnO₃ or SnO₂, from the density at the nucleus by a straight line that is fitted to the measured shifts of 27 sites. How well it ranks similar crystals hasn't been tested.", "Spin–orbit coupling is left out, which can move the gradients at and beside Sn. In our tests it moved some heavy elements' by next to nothing, and Bi's in Bi₂Se₃ by over half.", "The remaining notes are on the crystal's structure and ground state.", "r²SCAN puts grey tin, the reference for Sn, about 0.1 eV per atom too far below white tin, the metal (against the real difference in Mehl et al., arXiv:2010.07168). So a metal's formation energy can be about 0.1 eV too high for each Sn atom, as our fit to measured intermetallics also finds, with a wide scatter. That changes its energy above the hull only where elemental Sn is a competing phase."], "caution": "The crystal's structure or ground state is in some doubt; see the notes after the results.", "values": {"sites": {"Sn": {"isomer_shift_mm_per_s": 2.62, "quadrupole_splitting_mm_per_s": 0.52, "Vzz_1e21_V_per_m2": -6.27, "asymmetry": 0, "Vzz_axis": "along c"}}}, "structure": {"cell": {"a": 3.332, "c": 8.41}, "sites": [["Mg", "1a", 0, 0, 0], ["Ga", "1b", 0, 0, 0.5], ["Sn", "2h", 0.5, 0.5, 0.2523]], "relaxed_in": "r²SCAN", "starting_structure": "a calculated one from the Alexandria database"}, "ground_state": {"method": "r²SCAN", "program": "dft", "energy_above_hull_meV_per_atom": 182, "magnetic_order": "none"}, "notes_on_the_results": {"notes": ["By Löwdin's projections, Sn's valence shell holds 1.64 s and 2.79 p electrons, of which the p orbital along the axis of Vzz holds 1.05 electrons, and the two across it 0.87 each on average. These counts move charge from anions to cations, so they compare only between sites with like neighbours, and to about 0.03 electron. In our tests an imbalance of under 0.2 electron followed the gradient poorly. In a few test crystals an s electron was worth about +3.6 mm/s of shift, and a p electron −0.4.", "The remaining notes are on the crystal's structure and ground state.", "The crystal's relaxation moved far from the starting structure."]}, "run_times": {"this_property": ["r²SCAN single point with electric field gradients (4 atoms, 10,368 k-points): 19 s on 16 vCPUs (Intel Xeon).", "r²SCAN single point with electric field gradients (4 atoms, 4,046 k-points): 39 s on 4 vCPUs (Intel Xeon).", "r²SCAN single point (4 atoms, 2,250 k-points): 30 s on 4 vCPUs (Intel Xeon).", "Together these used 9.7 vCPU-minutes."]}}